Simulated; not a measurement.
{"formula": "AgCuIn2Te4", "space_group": "I-4", "property": "Raman spectrum", "method": {"name": "harmonic modes at Γ, from force constants by displacements in r²SCAN+rVV10, and Born charges and Raman tensors by perturbation theory in r²SCAN, with Placzek's formula for a powder's areas at 532 nm and 300 K, off resonance", "program": "The DFT code, with our own scripts for the modes, their symmetries and their areas", "known_error": "In our tests on 40 insulators, half of 110 measured Raman lines were met within 1.4%, and nine in ten within 7%."}, "notes": ["Strongest means of largest area. Widths aren't calculated, and a narrow line may stand taller.", "Only a few kinds of bond are examined in naming a mode's motion, so it may also stretch others.", "Copper's filled 3d levels lie too high in r²SCAN, which often makes the gap far too narrow, so the electrons' response may be several times too large.", "Stability away from Γ wasn't calculated.", "The values leave out spin–orbit coupling.", "The remaining notes are on the crystal's structure and ground state.", "The ground state's two gaps alone don't show whether spin–orbit coupling has inverted the bands.", "r²SCAN+rVV10 puts Cu's and Ag's filled d levels too high, so such a compound's gap is typically 0.6 to 1.1 eV too narrow, and can close.", "With spin–orbit coupling a gap in r²SCAN+rVV10 is usually too narrow, unless the bands are inverted, so it needn't be nearer the real one than the gap without."], "caution": "Some of these results are doubtful; see the notes after them.", "values": {"lines_allowed_by_symmetry": 15, "strongest_line_cm-1": null, "strongest_line_percent_of_area": null, "strongest_line_efficiency_1e-9_per_cm_per_sr": null, "total_efficiency_1e-9_per_cm_per_sr": null, "lines": [{"frequency_cm-1": 37, "symmetry": "E", "area_percent_of_strongest": null, "kinetic_energy_and_motion": "Te 43%, Ag 31%, In 16%"}, {"frequency_cm-1": 50, "symmetry": "B", "area_percent_of_strongest": null, "kinetic_energy_and_motion": "Ag 35%, Te 35%, In 27%"}, {"frequency_cm-1": 56, "symmetry": "E", "area_percent_of_strongest": null, "kinetic_energy_and_motion": "Te 44%, In 40%"}, {"frequency_cm-1": 61, "symmetry": "B", "area_percent_of_strongest": null, "kinetic_energy_and_motion": "Te 42%, In 32%, Cu 20%"}, {"frequency_cm-1": 117, "symmetry": "E", "area_percent_of_strongest": null, "kinetic_energy_and_motion": "Ag 44%, Cu 22%, Te 20%"}, {"frequency_cm-1": 125, "symmetry": "A", "area_percent_of_strongest": null, "kinetic_energy_and_motion": "Te 100%"}, {"frequency_cm-1": 128, "symmetry": "A", "area_percent_of_strongest": null, "kinetic_energy_and_motion": "Te 100%"}, {"frequency_cm-1": 128, "symmetry": "B", "area_percent_of_strongest": null, "kinetic_energy_and_motion": "Ag 43%, Te 24%, In 22%"}, {"frequency_cm-1": 138, "symmetry": "A", "area_percent_of_strongest": null, "kinetic_energy_and_motion": "Te 100%"}, {"frequency_cm-1": 153, "symmetry": "E", "area_percent_of_strongest": null, "kinetic_energy_and_motion": "Cu 40%, Te 38%, In 16%; stretches Cu–Te"}, {"frequency_cm-1": 155, "symmetry": "B", "area_percent_of_strongest": null, "kinetic_energy_and_motion": "Cu 35%, Te 32%, In 31%"}, {"frequency_cm-1": 165, "symmetry": "E", "area_percent_of_strongest": null, "kinetic_energy_and_motion": "Te 50%, In 49%"}, {"frequency_cm-1": 166, "symmetry": "B", "area_percent_of_strongest": null, "kinetic_energy_and_motion": "Te 58%, Cu 22%, In 18%; stretches Cu–Te"}, {"frequency_cm-1": 170, "symmetry": "E", "area_percent_of_strongest": null, "kinetic_energy_and_motion": "Te 49%, In 41%"}, {"frequency_cm-1": 175, "symmetry": "B", "area_percent_of_strongest": null, "kinetic_energy_and_motion": "Te 52%, In 45%"}], "optical_modes_by_where_symmetry_allows_them": {"Raman": "3A", "Raman and infrared": "6B + 6E"}, "mean_electronic_permittivity": 11.03}, "structure": {"cell": {"a": 6.316, "c": 12.662}, "sites": [["Ag", "2a", 0, 0, 0], ["Cu", "2c", 0, 0.5, 0.25], ["In", "2b", 0, 0, 0.5], ["In", "2d", 0, 0.5, 0.75], ["Te", "8g", 0.2304, 0.2637, 0.1308]], "relaxed_in": "r²SCAN+rVV10", "starting_structure": "a calculated one from the Materials Project"}, "ground_state": {"method": "r²SCAN+rVV10", "program": "dft", "energy_above_hull_meV_per_atom": 3, "magnetic_order": "none"}, "notes_on_the_results": {"notes": ["In r²SCAN+rVV10 the least direct gap is only 0.47 eV, under our limit of 0.7 eV, below which a response of third order depends strongly on the gap, and may not be converged. So the lines' areas are unsettled, and nothing that rests on them counts as a value.", "Its lines under 50 cm⁻¹ aren't counted among the strongest, in the shares or in the efficiencies. They lie close to the laser's own line, and their areas go nearly as the inverse square of an unsure frequency. As calculated, and in percent of the strongest line above 50 cm⁻¹, the area is 10 at 37 cm⁻¹.", "By the unsettled areas, the line of largest area above 50 cm⁻¹, at 125 cm⁻¹ and of symmetry A, has an efficiency of 23855 × 10⁻⁹ per cm and steradian, and 38% of the area of all the transverse lines above 50 cm⁻¹. Together, they have 63333 × 10⁻⁹ per cm and steradian.", "The line at 128 cm⁻¹ is 78% as strong as the strongest, so the calculation's error could make them change places.", "In the vibration at 125 cm⁻¹, with the largest move of an atom taken as 0.1 Å, the first-order changes of length include +0.09 Å for Ag–Te (2.76 Å long) and −0.06 to −0.04 Å for In–Te (2.81 to 2.82 Å long).", "With a least direct gap of only 0.47 eV in r²SCAN+rVV10, the Raman strengths are rough, and in our test a gap of 1.2 eV gave ZnO the wrong strongest line. They grow fast as a gap narrows, so any error in the gap shows in them, and a laser of 2.33 eV that is near the real gap, or above it, gives other strengths, by resonance.", "Polar modes are given at their transverse frequencies, with only the Raman area that is scattered within about 15 cm⁻¹ of those. Their longitudinal and oblique waves scatter at other frequencies, up to 182 cm⁻¹, and are left out of the lines, the total and the shares."]}, "run_times": {"this_property": ["r²SCAN+rVV10 finite-difference Γ-point phonons with their ground state (8 atoms, 144 k-points): 2.1 min on 16 vCPUs (AMD EPYC).", "r²SCAN DFPT permittivity and Born charges with their ground state (8 atoms, 144 k-points, further k-points of its own for the field's response): 2.1 min on 16 vCPUs (AMD EPYC).", "r²SCAN DFPT Raman tensors and χ⁽²⁾ with their ground state (8 atoms, 4×4×4 k-mesh, 7×7×7 k-mesh for the density and further k-points of its own for the field's response): 25 min on 16 vCPUs (AMD EPYC).", "Together these used 7.8 vCPU-hours."]}}